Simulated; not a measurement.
{"formula": "SrMnTa2N4", "space_group": "Cmcm", "property": "Bader charges", "method": {"name": "r²SCAN, with Bader's analysis of the density", "program": "our DFT code", "known_error": "In our tests on over 100 crystals, our DFT code's and VASP's mean charges of an element differed by 0.01 e in the median, and by about 0.3 e at most, in perchlorates, where our DFT code's match a calculation with all the electrons."}, "notes": ["Sites are numbered by element in the order of the structure's list, and are given only where an element's atoms differ by 0.05 e or more.", "A Bader charge is not an oxidation state: in a salt it's usually smaller, and in an alloy it also counts how the atoms share the space.", "Our own script averages the atoms' charges, and gives any maximum of the density on a bond between two like atoms of a non-metal or metalloid to those atoms.", "Electrons between the atoms, as in an electride, count as an atom's unless the density has a maximum there.", "The values leave out spin–orbit coupling.", "The remaining notes are on the crystal's structure and ground state.", "r²SCAN can give a metal moments that are too large, or that the real one lacks, and can choose the wrong order."], "caution": "The crystal's structure or ground state is in some doubt; see the notes after the results.", "structure": {"cell": {"a": 3.193, "b": 10.921, "c": 10.943}, "sites": [["Sr", "4c", 0, 0.1013, 0.25], ["Mn", "4c", 0, 0.8315, 0.25], ["Ta", "8f", 0, 0.3705, 0.0479], ["N", "4a", 0, 0, 0], ["N", "4c", 0, 0.4287, 0.25], ["N", "8f", 0, 0.2686, 0.6057]], "relaxed_in": "r²SCAN", "starting_structure": "a calculated one from the Alexandria database"}, "values": {"mean_charges_e": {"Sr": 1.45, "Mn": 1.07, "Ta": 2.2, "N": -1.73}, "charges_of_unlike_sites_e": {"N1": -1.79, "N2": -1.69, "N3": -1.72}, "mean_basin_volumes_Å3": {"Sr": 14.6, "Mn": 8.9, "Ta": 11.2, "N": 12.3}}, "ground_state": {"method": "r²SCAN", "program": "our DFT code", "energy_above_hull_meV_per_atom": 115, "magnetic_order": "antiferromagnetic"}, "notes_on_the_results": {"notes": ["The remaining notes are on the crystal's structure and ground state.", "In its magnetic order, a distortion strains the crystal by up to 0.4% and shifts atoms by up to 0.06 Å, which is averaged out in the structure that is given.", "The ground state's bands, in r²SCAN, touch or overlap only slightly, and that functional can close a real gap."]}, "run_times": {"this_property": ["Our DFT code, r²SCAN single point with Bader charges (32 atoms, 288 k-points, spin-polarised): 5.0 min on 16 vCPUs (Intel Xeon)."]}}